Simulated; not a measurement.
{"formula": "LiCoO2", "space_group": "R-3m", "property": "the electronic and static permittivities, Born charges and optical vibrations at Γ", "method": {"name": "the dielectric response, starting from the crystal as relaxed in PBE0", "program": "our DFT code", "run_in": "PBE0", "as_run": ["Our DFT code calculated the response to a field and the vibrations at Γ by perturbation theory in PBE0, for the relaxed crystal."], "by_quantity": ["birefringence: PBE0, of the electrons alone, at long wavelengths; in size", "refractive index: PBE0, of the electrons alone, at long wavelengths"], "in_general": "Perturbation theory gives the electronic permittivity and, except in most magnets, the Born charges. Where it can't take the ground state's functional, another stands in. Harmonic vibrations give the ions' part. Against measurements, r²SCAN's electronic permittivity was typically 5% off (HSE06's 2%), at worst 31% high or 66% low, and the top frequency 3%. Across 120 crystals, r²SCAN's static permittivity was typically 4% off below 20, and 21% above. Our DFT code gives the electrons' response and force constants. A repeat uses VASP. Our own scripts take slopes where runs give only forces or Berry phases, impose symmetry and sum rules, find the modes, and apply Gonze and Lee's formulas."}, "notes": ["Our DFT code calculated the response to a field and the vibrations at Γ by perturbation theory in PBE0, for the relaxed crystal."], "structure": {"cell": {"a": 2.797, "c": 14.002}, "sites": [["Li", "3a", 0, 0, 0], ["Co", "3b", 0, 0, 0.5], ["O", "6c", 0, 0, 0.239]], "relaxed_in": "PBE0", "starting_structure": "a measured one from the Crystallography Open Database"}, "values": {"electronic_permittivity": 4.83, "static_permittivity": 12.6, "refractive_index": 2.198, "birefringence": 0.492, "lowest_optical_vibration_at_Γ_in_cm⁻¹": 232, "highest_vibration_at_Γ_without_the_longitudinal_shift_in_cm⁻¹": 633, "highest_vibration_at_Γ_with_the_longitudinal_shift_in_cm⁻¹": 740}, "notes_on_the_results": {"notes": ["Electronic permittivity ε∞, with the ions held: 5.52 in the plane of a and b and 3.45 along c, with a mean of 4.83. Well below the gap and above the vibrations, the mean gives a refractive index of 2.198, and the birefringence is 0.492, with the lower index for a field along c.", "Born charges in e, as means over directions: Li +1.31 (principal values +1.13, +1.13 and +1.66), Co +2.42 (principal values +1.09, +3.09 and +3.09), O −1.87 (principal values −2.11, −2.11 and −1.37).", "Static permittivity, with the ions free and the cell held: 14.4 in the plane of a and b and 9.17 along c, with a mean of 12.6. Of the 7.81 that the ions add to the mean, 3.58 comes from the vibration at 232 cm⁻¹ (kinetic energy 93% Li), 2.33 from that at 567 cm⁻¹ (65% O and 35% Co) and 1.79 from that at 404 cm⁻¹ (87% Li and 13% O). The polar vibrations' mean frequency, weighted by what each adds and taken over inverse squares, is 304 cm⁻¹.", "Optical vibrations at Γ, without the longitudinal shift, in cm⁻¹: 232* (×2), 404*, 520 (×2), 567* (×2), 629, 633*. Those marked * are infrared-active. The lowest one's kinetic energy is 93% Li, and the highest one's 55% O and 39% Co. With the field that a long polar wave brings, the highest frequency in any direction is 740 cm⁻¹, and that vibration's kinetic energy is 67% O and 27% Co."]}, "run_times": {"this_calculation": ["Our DFT code, PBE0 DFPT Γ-point phonons with their ground state (4 atoms, 500 k-points): 3.0 min on 16 vCPUs (Intel Xeon).", "Our DFT code, PBE0 single point (4 atoms, 196 k-points): 5 s on 16 vCPUs (Intel Xeon).", "Our DFT code, PBE0 DFPT permittivity and Born charges with their ground state (4 atoms, 196 k-points): 17 s on 16 vCPUs (AMD EPYC).", "Together these used 55 vCPU-minutes."]}}